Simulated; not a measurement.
{"formula": "K5BaH7", "space_group": "Cmcm", "property": "Bader charges", "method": {"name": "r²SCAN, with Bader's analysis of the density", "program": "our DFT code", "known_error": "In our tests on over 100 crystals, our DFT code's and VASP's mean charges of an element differed by 0.01 e in the median, and by about 0.3 e at most, in perchlorates, where our DFT code's match a calculation with all the electrons."}, "notes": ["A Bader charge is not an oxidation state: in a salt it's usually smaller, and in an alloy it also counts how the atoms share the space.", "Our own script averages the atoms' charges, and gives any maximum of the density on a bond between two like atoms of a non-metal or metalloid to those atoms.", "The remaining notes are on the crystal's structure and ground state.", "The gap in r²SCAN is typically 20 to 30% too narrow, by our tests."], "structure": {"cell": {"a": 3.931, "b": 13.173, "c": 22.307}, "sites": [["K", "4a", 0, 0, 0], ["K", "8f", 0, 0.2755, 0.0764], ["K", "8f", 0, 0.455, 0.654], ["Ba", "4c", 0, 0.8021, 0.25], ["H", "4c", 0, 0.433, 0.25], ["H", "8f", 0, 0.0962, 0.6221], ["H", "8f", 0, 0.1979, 0.1851], ["H", "8f", 0, 0.3666, 0.5376]], "relaxed_in": "r²SCAN", "starting_structure": "a calculated one from the Alexandria database"}, "values": {"mean_charges_e": {"K": 0.78, "Ba": 1.45, "H": -0.77}, "mean_basin_volumes_Å3": {"K": 23.9, "Ba": 30.4, "H": 19.8}}, "ground_state": {"method": "r²SCAN", "program": "our DFT code", "energy_above_hull_meV_per_atom": 34, "magnetic_order": "none"}, "run_times": {"this_property": ["Our DFT code, r²SCAN single point with Bader charges (26 atoms, 80 k-points): 14 s on 16 vCPUs (Intel Xeon)."]}}